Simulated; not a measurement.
{"formula": "K3Ce2ThSe6", "space_group": "C2/m", "property": "orbital make-up of the electronic states", "method": {"name": "r²SCAN+rVV10, with Löwdin's projections of the states", "program": "our DFT code", "known_error": "In our tests on 61 crystals, our DFT code and VASP agreed within 0.05 eV on a centre and 1 point on a share nine times in ten, but another choice of orbitals often changes a share by 10 to 60% of itself, and typically moves a centre by 0.1 eV, or by 0.3 for an early metal's d and 0.7 for a metal's p."}, "notes": ["Our DFT code projects the states on free atoms' orbitals, made orthogonal by Löwdin's method, and our own script averages over energy, so counts and shares are approximate.", "A shell's centre is the mean energy of the middle 80% of its filled states, over all its element's atoms, and its marks are the means around their 10% and 90% points. Its count includes its share of the bonds, so a formally empty shell has one too.", "Energies are from the Fermi level, and states are counted down to −12 eV, or −17 for K 3p, Ce 5d, Th 6d and Se 4p. A shell may have gaps between its marks, so its centre is a mean and needn't be a level. Weight in a distant band can pull a mark far out, and the centre too.", "Densities of states are of both spins, and are converged to about 5%, except beside narrow peaks and in dips. Those at the Fermi level are averaged over about 0.1 eV, so beside a steep edge they take in its tail.", "The empty d shell of K isn't projected on, though those of Ca, Sr and Ba are. So the other atoms' figures take in part of that weight, and can read up to about a fifth higher than they would beside one of those three.", "The rest of the states lies in shells that aren't named, such as most elements' outer s, or in no orbital, as between the atoms. Most metals' empty p shells aren't projected on, so their neighbours' counts and shares take in part of that weight.", "The d shells of Ce and Th are wide enough to take in part of the neighbours' states, so their weight in the filled states and at the Fermi level can be too high.", "The f shell of Th is empty in the free atom, so its count is mixed in from other states, and its weight in the filled states and at the Fermi level depends much on the projection.", "The remaining notes are on the crystal's structure and ground state.", "r²SCAN leaves the 4f electron of trivalent Ce at the Fermi level, which can make an insulator a metal. A partly filled 4f shell has several states in r²SCAN, and a calculation can end in one that is up to 0.1 eV per atom above the lowest.", "r²SCAN+rVV10 can give a metal moments that are too large, or that the real one lacks, and can choose the wrong order."], "caution": "The crystal's structure or ground state is in some doubt; see the notes after the results.", "values": {"filled_shells": {"K 3p": {"electrons_per_atom": 6.0, "centre_eV": -15.47, "lower_mark_eV": -15.6, "upper_mark_eV": -15.3}, "Ce 5d": {"electrons_per_atom": 1.8, "centre_eV": null, "lower_mark_eV": null, "upper_mark_eV": -1.5}, "Ce 4f": {"electrons_per_atom": 1.3, "centre_eV": -0.89, "lower_mark_eV": -2.6, "upper_mark_eV": -0.3}, "Th 6d": {"electrons_per_atom": 2.4, "centre_eV": null, "lower_mark_eV": null, "upper_mark_eV": -2.1}, "Th 5f": {"electrons_per_atom": 0.6, "centre_eV": -3.39, "lower_mark_eV": -4.2, "upper_mark_eV": -2.2}, "Se 4p": {"electrons_per_atom": 4.8, "centre_eV": -3.92, "lower_mark_eV": -4.9, "upper_mark_eV": -3.2}}, "states_at_the_fermi_level_per_eV_per_atom": 0.68, "mean_states_per_eV_per_atom_in_ranges_from_the_fermi_level": {"−1.5 to 0 eV": 0.17, "−0.3 to 0 eV": 0.3, "0 to 0.3 eV": 1.28, "0 to 1.5 eV": 2.2}, "shares_at_the_fermi_level_percent": {"Ce 4f": 56, "Ce 5d": 20, "Th 6d": 12, "Se 4p": 4, "Th 5f": 3, "the rest": 6}, "states_at_the_fermi_level_per_eV_per_atom_of_its_element": {"Ce 5d": 0.81, "Ce 4f": 2.26, "Th 6d": 0.94, "Th 5f": 0.28, "Se 4p": 0.048}}, "structure": {"cell": {"a": 7.509, "b": 12.999, "c": 7.975, "beta": 108.3}, "sites": [["K", "2a", 0, 0, 0], ["K", "4g", 0, 0.3309, 0], ["Ce", "4h", 0, 0.1662, 0.5], ["Th", "2d", 0, 0.5, 0.5], ["Se", "4i", 0.2474, 0, 0.7172], ["Se", "8j", 0.2348, 0.3371, 0.7165]], "relaxed_in": "r²SCAN+rVV10", "starting_structure": "a calculated one from the Alexandria database"}, "ground_state": {"method": "r²SCAN+rVV10", "program": "our DFT code", "energy_above_hull_meV_per_atom": 18, "magnetic_order": "antiferromagnetic", "kind_of_order_is_decided_in_this_method": false}, "notes_on_the_results": {"notes": ["Part of Ce 5d lies far down, among the s bands, which pull its lower mark down to −11.7 eV, and can pull its centre too, which comes out at −4.56 eV, so neither is given as a value.", "Part of Th 6d lies far down, among the s bands, which pull its lower mark down to −12.4 eV, and can pull its centre too, which comes out at −5.00 eV, so neither is given as a value.", "Within 1.5 eV of the Fermi level the density of states, per eV and atom and averaged over about 0.1 eV, is highest (4.86) at +1.25 eV. It stays above half of that from +0.98 to +1.43 eV. Unaveraged, it is under 0.002, as in a gap or a very light band, from about −2.88 to −0.88 eV.", "These states are calculated without spin–orbit coupling, which would split Ce 4f, Se 4p, Th 5f and Th 6d.", "The remaining notes are on the crystal's structure and ground state.", "The magnetic order is undecided, since the lowest states are too close to rank with confidence.", "The ground state's Fermi level lies about 0.3 eV above a gap of about 0.5 eV, with 2 electrons between them for every 24 atoms."]}, "run_times": {"this_property": ["Our DFT code, r²SCAN+rVV10 single point with density of states (24 atoms, 108 k-points, 500-point k-mesh for the density of states, spin-polarised): 8.2 min on 16 vCPUs (Intel Xeon)."]}}